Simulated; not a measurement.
{"formula": "Y3Cu", "space_group": "Pnma", "property": "plasma frequency and Fermi velocity", "method": {"name": "r²SCAN", "program": "The DFT code and BoltzTraP2 26.3.1", "known_error": "In our tests on 28 metals, its plasma frequencies missed the measured ones by 13% in the median and were mostly too high, most of all in the magnets Fe and FeSn, at 1.7 and 2.6 times the measured."}, "notes": ["BoltzTraP2 interpolated the bands from 576 irreducible k-points. The sums over the Fermi surface are at 300 K, without spin–orbit coupling. The plasma frequency is Drude's, unscreened. All electrons are taken to have one mean free path λ, which isn't calculated. Correlations that make electrons heavier are left out.", "These are the figures of the magnetic order that is given, and can change much with that order."], "caution": "The crystal's structure or ground state is in some doubt; see the notes after the results.", "structure": {"cell": {"a": 6.949, "b": 9.817, "c": 6.479}, "sites": [["Y", "4c", 0.0249, 0.25, 0.1397], ["Y", "8d", 0.1819, 0.0638, 0.6807], ["Cu", "4c", 0.394, 0.25, 0.9443]], "relaxed_in": "r²SCAN", "starting_structure": "a calculated one from the Alexandria database"}, "values": {"plasma_frequency_eV": 1.43, "rms_fermi_velocity_1e5_m_per_s": 1.39, "resistivity_times_mean_free_path_1e-16_ohm_m2": 36.1, "lowest_plasma_frequency_eV": 1.22, "highest_plasma_frequency_eV": 1.56, "resistivity_times_mean_free_path_along_best_axis_1e-16_ohm_m2": 31.5, "resistivity_times_mean_free_path_along_worst_axis_1e-16_ohm_m2": 48.8, "spin_polarisation_of_current_percent": -5}, "ground_state": {"method": "r²SCAN", "program": "dft", "energy_above_hull_meV_per_atom": 12, "magnetic_order": "ferromagnetic"}, "notes_on_the_results": {"notes": ["The plasma frequency is 1.56 eV along a, 1.49 along b and 1.22 along c, with a root mean square of 1.43.", "The resistivity times λ is 31.5 × 10⁻¹⁶ Ω m² along a, 32.4 along b and 48.8 along c, with a harmonic mean of 36.1.", "The mean plasma frequency is 0.99 eV for the majority spin and 1.04 eV for the minority spin, which add in squares. In these sums the two spins have 0.58 and 0.53 states per eV and atom, with root-mean-square velocities of 1.33 and 1.46 × 10⁵ m/s. With one relaxation time, the current's spin polarisation is 5%, in favour of the minority spin.", "The remaining notes are on the crystal's structure and ground state.", "DFT often gives a metal weak moments that the real one lacks, so this one's may not be real."]}, "run_times": {"this_property": ["r²SCAN single point with band energies, 8 runs (16 atoms, 192 k-points, spin-polarised): from 70 s (bands at 42 k-points) to 1.8 min (bands at 288 k-points) on 16 vCPUs (AMD EPYC), summing to 12 min.", "BoltzTraP2, band interpolation and Boltzmann transport, 4 runs (16 atoms): from 3 s (24 bands, 42 irreducible k-points) to 7 s (25 bands, 576 irreducible k-points) on 4 vCPUs (AMD EPYC), summing to 18 s.", "Together these used 3.2 vCPU-hours."]}}